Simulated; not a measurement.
{"material": "amorphous SiO₂/largely crystalline HfO₂ with an oxide layer of C, at 10.9×10¹⁴ cations/cm²", "family": "thinner and thicker dipole layers between amorphous silica and largely crystalline hafnia", "design": {"dopant": "C", "codopant": null, "share": 50, "cations": 12}, "added_cations_1e14_per_cm2": {"C": 10.88}, "method": "Learned potentials made this structure. NEP89 quenched the two films, and PET-MAD relaxed them, and then, with every mass set to 25 u, melted the middle of the stack at 5000 K, held it at 3200 K for 4.5 ps, cooled it to 1400 K in 9 ps and then to 100 K, and relaxed it. r²SCAN at 500 eV (PAW, Γ point, dipole correction) then relaxed it for up to 12 steps, towards 0.12 eV/Å. Atoms tagged 0 stayed where the potentials put them, and those tagged 2 moved as one body. The undoped stacks' and crystalline oxides' values were calculated beforehand in the DFT code, with the same PAW files. A threshold shift is the vacuum step of a blank, which is the same stack with a layer of HfO₂, less this stack's. In trials with C alone, at eight cations a cell, no chain of bonds joined the silica to the hafnia in 12 of 16 cells. The shift of such a cell is that of two separate faces with the oxide between them, and not of a bonded gate stack. About half of the carbon was free CO₂. The blank's layer has as many cations as this one. What HSE06 adds to the blank is taken from a blank with eight. No cell was tested for whether bonds still join the silica to the hafnia.", "check_against_measurements": "At this dose the method failed its check. With La, Al and Y, mean shifts from the blank were 0.37 V off, where predicting no shift gives 0.29, though the three came out in the measured order. From the stack with no layer, which wasn't the check's zero, they were 0.20 V off. The measured values were interpolated or scaled from other doses, and the other elements and quantities are unchecked at this one. No measured shift was compared for C.", "limits": "There is no silicon channel, gate metal or fixed charge, and the layer was put at the interface by hand. The potentials have no explicit long-range electrostatics. PET-MAD's energies favour large dipoles more than r²SCAN's do, so it probably exaggerates differences between layers. The slab's free faces can set its gap. The melt's height is fixed by an assumed volume for each oxide, which the added thickness mostly repeats.", "note": "This is one small glass. Its step scatters from glass to glass by 0.6 to 1.2 V, depending on the layer, so only the mean of many is a prediction. A state's shares are as the DFT code divides it among the atoms, and another division would give other shares.", "zero_of_the_shifts": "The blank only adds HfO₂ to HfO₂, which should shift nothing, yet its vacuum step lies 0.41 ± 0.05 V from that of the stack with no layer, for an unknown cause. So the zero of these shifts is unsure by about that much, and those from the blank were mostly more negative than the measured ones.", "r2SCAN": {"vacuum_step_hafnia_less_silica_eV": -1.499, "slab_gap_eV": 3.472, "highest_filled_state_shares": {"O": 0.89, "Si": 0.0, "Hf": 0.02, "C": 0.09}, "lowest_empty_state_shares": {"O": 0.4, "Si": 0.0, "Hf": 0.6, "C": 0.0}, "threshold_shift_V": 0.041, "largest_force_left_eV_per_angstrom": 4.144, "dopants": {"C": {"effective_coordination_number": 1.92, "oxygen_bond_angstrom": 1.18, "share_of_its_oxygens_on_Si": 0.0, "share_of_its_oxygens_on_Hf": 0.29}}, "Si_O_Si_bridges": 46, "oxygens_on_one_Si": 4, "O_O_bonds": 2}, "structure_from_the_learned_potentials": {"cell_angstrom": [10.5, 10.5, 32.0], "elements": "O O O O O O O O O Si O O Si Si O Si Si Si O O O O O O O Si O O O O O Si O O O O O O O O O O Si Si Si O Si O O O Si O O O Si Si O O Si Si Si O Si O Si Si O O Si O Si Si O Hf O O O O O O O Hf Hf O O O Hf Hf O Hf O O O Hf Hf O Hf O O O Hf O O O O O O Hf O O O O Hf O O Hf O Hf Hf O O O O Hf O Hf O O O O O Hf O Hf Hf O Hf Hf O Hf O Hf O O C C C O O C O C O O O C O O O O C O O O O O O O O O C C O O C O O O C C", "tags": "100100010010101110101101110110001101111000110010000000101110111110110000222121121221112121122211111112121211212221111122122112111222221221222122111111111111111111111111111111111111", "positions_angstrom": [[2.363, 2.641, 10.154], [7.977, 2.748, 6.781], [0.426, 9.484, 7.364], [2.755, 9.671, 12.698], [2.584, 2.646, 5.654], [4.185, 0.449, 6.115], [9.515, 9.741, 5.177], [1.246, 5.471, 9.531], [2.039, 4.202, 7.68], [7.746, 1.691, 7.977], [0.183, 9.878, 12.181], [6.371, 1.012, 7.52], [2.607, 1.206, 9.392], [0.568, 9.525, 5.737], [5.372, 4.863, 12.78], [5.316, 5.102, 9.562], [1.308, 6.044, 11.847], [9.56, 9.828, 8.151], [5.977, 0.173, 11.251], [1.297, 8.131, 5.24], [8.528, 6.146, 10.077], [4.142, 0.722, 9.556], [8.597, 4.931, 5.54], [8.632, 8.37, 11.673], [7.42, 1.98, 9.576], [2.331, 2.948, 11.77], [0.085, 3.268, 6.152], [7.444, 6.357, 12.504], [5.638, 6.317, 10.596], [8.351, 9.051, 7.396], [9.152, 0.88, 7.981], [5.559, 10.349, 6.773], [3.807, 2.804, 12.454], [10.209, 6.256, 12.151], [2.138, 6.81, 7.416], [1.778, 0.139, 10.307], [9.702, 9.517, 9.707], [6.529, 2.524, 12.04], [2.335, 7.124, 12.546], [9.245, 4.48, 8.124], [2.243, 1.184, 7.806], [7.773, 6.522, 7.491], [8.736, 6.762, 11.574], [3.504, 8.262, 12.213], [9.147, 3.828, 6.616], [1.614, 5.299, 5.357], [5.2, 3.464, 11.967], [8.038, 7.598, 5.154], [1.598, 0.23, 5.404], [6.657, 4.666, 8.751], [1.607, 3.85, 6.162], [4.051, 5.562, 8.674], [10.165, 6.702, 6.52], [6.602, 9.758, 5.633], [7.11, 1.344, 11.053], [1.216, 6.734, 6.081], [1.556, 1.658, 12.442], [1.631, 6.638, 10.344], [4.975, 9.987, 10.192], [2.69, 1.112, 6.237], [5.83, 6.321, 12.216], [4.881, 7.536, 12.813], [9.349, 9.751, 11.267], [6.098, 9.407, 9.129], [1.606, 0.093, 11.933], [8.066, 5.465, 8.671], [4.911, 3.799, 10.407], [8.472, 0.59, 11.532], [8.619, 6.443, 6.118], [5.19, 9.317, 8.005], [2.451, 5.576, 8.428], [8.099, 9.102, 5.784], [5.596, 3.943, 25.028], [4.127, 7.444, 26.416], [2.831, 2.197, 26.791], [2.878, 8.059, 15.408], [5.273, 9.193, 26.841], [7.037, 5.69, 23.188], [7.032, 7.401, 21.253], [8.126, 3.945, 24.838], [6.521, 5.886, 15.427], [6.713, 5.693, 25.319], [1.462, 2.196, 25.316], [9.564, 9.288, 22.807], [9.539, 5.697, 22.955], [1.766, 2.215, 23.144], [1.464, 9.195, 25.313], [0.484, 5.681, 21.523], [0.024, 2.193, 26.842], [3.182, 0.438, 22.716], [4.566, 7.376, 21.147], [2.832, 9.198, 26.788], [2.83, 5.7, 26.79], [4.126, 0.443, 26.418], [8.434, 3.947, 22.703], [4.576, 3.999, 21.152], [3.163, 3.958, 22.727], [1.235, 0.412, 16.413], [4.793, 0.407, 21.235], [4.27, 2.205, 22.911], [5.67, 9.06, 21.541], [2.877, 7.445, 24.831], [4.255, 9.145, 22.961], [5.271, 5.693, 26.841], [9.627, 0.608, 20.781], [8.081, 5.696, 26.795], [6.994, 2.123, 23.105], [5.713, 2.305, 21.482], [0.346, 3.946, 25.029], [7.004, 9.31, 23.065], [0.348, 7.446, 25.028], [0.025, 9.195, 26.841], [9.377, 7.445, 26.421], [1.75, 9.142, 23.146], [7.422, 0.688, 20.91], [5.771, 5.675, 21.627], [9.849, 7.422, 21.143], [0.607, 9.072, 21.49], [4.125, 3.943, 26.419], [8.127, 0.445, 24.837], [1.822, 7.433, 21.201], [8.083, 2.197, 26.796], [8.128, 7.444, 24.837], [0.59, 2.294, 21.499], [1.748, 5.691, 23.135], [6.714, 2.195, 25.321], [8.008, 7.656, 15.24], [1.822, 3.941, 21.207], [4.311, 5.683, 23.031], [2.876, 0.446, 24.832], [5.598, 0.445, 25.029], [9.379, 0.444, 26.42], [0.348, 0.445, 25.025], [1.462, 5.697, 25.315], [3.149, 7.39, 22.734], [5.273, 2.194, 26.846], [6.714, 9.195, 25.318], [8.43, 0.48, 22.817], [5.6, 7.444, 25.028], [9.376, 3.944, 26.423], [8.082, 9.198, 26.794], [8.438, 7.444, 22.684], [2.874, 3.945, 24.834], [0.024, 5.695, 26.843], [1.662, 5.756, 18.346], [9.131, 3.61, 13.683], [8.766, 5.835, 17.974], [0.594, 7.786, 15.107], [9.848, 3.947, 21.155], [2.038, 9.394, 18.669], [6.275, 2.941, 17.076], [0.389, 0.638, 15.641], [10.043, 0.871, 14.895], [1.037, 2.157, 19.092], [4.036, 8.779, 10.747], [7.873, 10.076, 16.584], [6.875, 10.419, 16.102], [9.037, 3.789, 14.828], [3.104, 9.579, 18.284], [8.204, 5.718, 18.945], [1.983, 2.396, 18.452], [9.586, 2.146, 22.896], [7.044, 3.973, 21.247], [0.827, 5.675, 19.155], [8.853, 9.725, 17.098], [5.645, 2.175, 19.17], [9.236, 3.44, 12.543], [5.926, 9.008, 19.15], [1.696, 0.424, 21.273], [2.917, 2.643, 17.827], [8.497, 0.913, 20.105], [5.766, 7.971, 18.627], [8.434, 1.366, 19.0], [5.605, 6.948, 18.133], [1.738, 7.918, 15.232], [2.474, 5.831, 17.534], [0.967, 9.19, 19.096], [1.728, 4.464, 12.065], [7.269, 6.765, 15.313], [5.986, 2.56, 18.118]]}, "structure_after_r2SCAN": {"cell_angstrom": [10.5, 10.5, 32.0], "elements": "O O O O O O O O O Si O O Si Si O Si Si Si O O O O O O O Si O O O O O Si O O O O O O O O O O Si Si Si O Si O O O Si O O O Si Si O O Si Si Si O Si O Si Si O O Si O Si Si O Hf O O O O O O O Hf Hf O O O Hf Hf O Hf O O O Hf Hf O Hf O O O Hf O O O O O O Hf O O O O Hf O O Hf O Hf Hf O O O O Hf O Hf O O O O O Hf O Hf Hf O Hf Hf O Hf O Hf O O C C C O O C O C O O O C O O O O C O O O O O O O O O C C O O C O O O C C", "tags": "100100010010101110101101110110001101111000110010000000101110111110110000222121121221112121122211111112121211212221111122122112111222221221222122111111111111111111111111111111111111", "positions_angstrom": [[2.407, 2.635, 10.158], [7.977, 2.748, 6.781], [0.426, 9.484, 7.364], [2.805, 9.668, 12.705], [2.584, 2.646, 5.654], [4.185, 0.449, 6.115], [9.515, 9.741, 5.177], [1.281, 5.453, 9.553], [2.039, 4.202, 7.68], [7.746, 1.691, 7.977], [0.227, 9.887, 12.184], [6.371, 1.012, 7.52], [2.632, 1.199, 9.392], [0.568, 9.525, 5.737], [5.439, 4.857, 12.781], [5.319, 5.11, 9.564], [1.384, 6.04, 11.845], [9.56, 9.828, 8.151], [6.016, 0.174, 11.242], [1.297, 8.131, 5.24], [8.552, 6.14, 10.07], [4.171, 0.72, 9.542], [8.597, 4.931, 5.54], [8.7, 8.358, 11.667], [7.434, 1.982, 9.574], [2.386, 2.938, 11.774], [0.085, 3.268, 6.152], [7.504, 6.351, 12.496], [5.663, 6.31, 10.605], [8.351, 9.051, 7.396], [9.152, 0.88, 7.981], [5.559, 10.349, 6.773], [3.864, 2.793, 12.456], [10.274, 6.236, 12.107], [2.138, 6.81, 7.416], [1.817, 0.135, 10.317], [9.736, 9.514, 9.703], [6.585, 2.535, 12.021], [2.402, 7.113, 12.561], [9.245, 4.48, 8.124], [2.243, 1.184, 7.806], [7.773, 6.522, 7.491], [8.794, 6.752, 11.562], [3.559, 8.259, 12.239], [9.147, 3.828, 6.616], [1.614, 5.299, 5.357], [5.25, 3.464, 11.969], [8.038, 7.598, 5.154], [1.598, 0.23, 5.404], [6.657, 4.666, 8.751], [1.607, 3.85, 6.162], [4.051, 5.562, 8.674], [10.165, 6.702, 6.52], [6.602, 9.758, 5.633], [7.152, 1.34, 11.052], [1.216, 6.734, 6.081], [1.615, 1.653, 12.45], [1.75, 6.632, 10.346], [4.997, 9.992, 10.198], [2.69, 1.112, 6.237], [5.888, 6.318, 12.223], [4.946, 7.535, 12.813], [9.402, 9.748, 11.268], [6.115, 9.402, 9.124], [1.656, 0.088, 11.947], [8.066, 5.465, 8.671], [4.931, 3.807, 10.416], [8.507, 0.576, 11.521], [8.619, 6.443, 6.118], [5.19, 9.317, 8.005], [2.451, 5.576, 8.428], [8.099, 9.102, 5.784], [5.671, 4.207, 25.302], [4.202, 7.708, 26.689], [2.906, 2.461, 27.064], [3.61, 8.474, 15.543], [5.348, 9.457, 27.114], [7.063, 5.959, 23.477], [7.066, 7.677, 21.524], [8.201, 4.209, 25.112], [6.466, 6.134, 15.385], [6.788, 5.957, 25.592], [1.537, 2.46, 25.589], [9.582, 9.589, 22.994], [9.569, 5.93, 23.204], [1.792, 2.483, 23.444], [1.538, 9.459, 25.587], [0.557, 5.95, 21.616], [0.099, 2.457, 27.116], [3.161, 0.685, 22.962], [4.61, 7.643, 21.448], [2.907, 9.462, 27.062], [2.905, 5.963, 27.063], [4.201, 0.707, 26.692], [8.504, 4.223, 22.939], [4.604, 4.266, 21.46], [3.175, 4.23, 22.99], [1.199, 0.939, 16.462], [4.768, 0.69, 21.539], [4.287, 2.475, 23.225], [5.695, 9.35, 21.798], [2.951, 7.709, 25.104], [4.314, 9.42, 23.253], [5.346, 5.957, 27.114], [9.561, 1.004, 21.014], [8.156, 5.96, 27.068], [7.016, 2.382, 23.403], [5.709, 2.553, 21.804], [0.421, 4.21, 25.302], [7.034, 9.587, 23.362], [0.422, 7.71, 25.301], [0.1, 9.459, 27.114], [9.452, 7.709, 26.694], [1.819, 9.437, 23.434], [7.368, 0.903, 21.186], [5.79, 5.942, 21.931], [9.853, 7.642, 21.494], [0.634, 9.275, 21.612], [4.2, 4.206, 26.692], [8.202, 0.709, 25.11], [1.892, 7.691, 21.553], [8.158, 2.461, 27.069], [8.203, 7.708, 25.11], [0.619, 2.548, 21.736], [1.806, 5.924, 23.4], [6.789, 2.459, 25.594], [7.972, 7.898, 15.289], [1.866, 4.152, 21.472], [4.37, 5.95, 23.336], [2.951, 0.709, 25.106], [5.673, 0.709, 25.302], [9.454, 0.708, 26.693], [0.423, 0.709, 25.298], [1.537, 5.96, 25.588], [3.194, 7.674, 23.019], [5.348, 2.458, 27.119], [6.789, 9.458, 25.592], [8.474, 0.749, 23.056], [5.675, 7.708, 25.301], [9.451, 4.208, 26.696], [8.157, 9.461, 27.067], [8.498, 7.7, 22.94], [2.949, 4.209, 25.108], [0.099, 5.959, 27.117], [1.694, 7.066, 18.842], [9.226, 3.746, 13.574], [8.667, 5.983, 18.009], [1.292, 8.333, 15.601], [9.87, 4.193, 21.39], [1.71, 8.495, 18.987], [6.462, 3.164, 17.407], [0.286, 0.994, 15.748], [9.886, 1.059, 15.022], [0.956, 2.534, 19.388], [4.081, 8.779, 10.766], [7.947, 10.208, 17.021], [6.906, 10.598, 16.682], [9.125, 4.097, 14.676], [2.639, 9.113, 18.628], [8.074, 5.95, 18.97], [1.916, 2.759, 18.748], [9.621, 2.418, 23.188], [7.065, 4.23, 21.525], [0.894, 6.309, 19.622], [8.976, 9.806, 17.378], [5.589, 2.491, 19.45], [9.343, 3.409, 12.469], [5.702, 9.479, 19.445], [1.676, 0.712, 21.562], [2.849, 2.962, 18.107], [8.425, 1.173, 20.343], [5.521, 8.527, 18.761], [8.315, 1.544, 19.212], [5.415, 7.578, 18.118], [2.449, 8.399, 15.601], [2.416, 6.636, 17.976], [0.631, 8.991, 19.596], [1.799, 4.46, 12.069], [7.222, 7.014, 15.339], [6.054, 2.827, 18.425]]}, "run_times": ["melt and quench of 2 cells with the learned potential PET-MAD, 64 runs (180 atoms): 2,877 to 6,051 s each on 4 vCPUs (AMD EPYC, Intel Xeon).", "r²SCAN relaxation, 117 runs (180 atoms): 285 to 1,718 s each on 16 vCPUs (AMD EPYC, Intel Xeon).", "HSE06 single point, 3 runs (180 atoms): 545 to 676 s each on 16 vCPUs (AMD EPYC).", "r²SCAN relaxation, 4 runs (180 atoms): 902 to 1,943 s each on 16 vCPUs (AMD EPYC, Intel Xeon)."]}